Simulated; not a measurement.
{"formula": "Tl3AsO4", "space_group": "P6_3", "property": "second-order optical susceptibility", "method": {"name": "r²SCAN perturbation theory to third order, for the electrons at low frequency with the ions held", "program": "The DFT code, with our own scripts for the figures over directions", "known_error": "In our tests on 17 crystals with gaps over 1.5 eV in r²SCAN, a main entry was typically 15% from the one measured with infrared light and at worst 3 times it, in NaNO₂, and small entries were far rougher."}, "notes": ["The response has local fields but no excitons, and keeps r²SCAN's own gap, which is about 2.9 eV on its k-mesh, though a mesh can miss the band edges.", "d is half of χ⁽²⁾, in Voigt's notation with x along a and z along c. Symmetry, and Kleinman's at low frequency, gives the entries that aren't listed, and all change sign in the inverted crystal.", "A powder's d is Kurtz and Perry's root mean square over orientations, which ignores phase matching. The largest d is a size, without its sign.", "Miller's ratio is the powder's d over the cube of the mean linear susceptibility.", "The tests that give the known error had no compound of Tl.", "The values leave out spin–orbit coupling.", "The remaining notes are on the crystal's structure and ground state.", "The gap in r²SCAN is typically 20 to 30% too narrow, by our tests."], "values": {"powder_d_pm_per_V": 4.11, "largest_d_with_pump_and_harmonic_polarised_alike_pm_per_V": 9.95, "light_polarised_for_that_d": "along c", "d_pm_per_V": {"d33": -9.95, "d31": 2.04}, "refractive_indices_for_light_polarised": {"across c": 2.046, "along c": 2.093}, "miller_ratio_pm_per_V": 0.12}, "structure": {"cell": {"a": 8.737, "c": 5.206}, "sites": [["Tl", "6c", 0.089, 0.3623, 0], ["As", "2b", "1/3", "2/3", 0.4849], ["O", "2b", "1/3", "2/3", 0.1552], ["O", "6c", 0.1249, 0.5253, 0.5853]], "relaxed_in": "r²SCAN", "starting_structure": "a calculated one from the Materials Project"}, "ground_state": {"method": "r²SCAN", "program": "dft", "energy_above_hull_meV_per_atom": 0, "magnetic_order": "none"}, "run_times": {"this_property": ["r²SCAN DFPT Raman tensors and χ⁽²⁾ with their ground state (16 atoms, 12 k-points, 45-point k-mesh for the density and further k-points of its own for the field's response): 65 s on 16 vCPUs (AMD EPYC)."]}}